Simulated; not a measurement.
{"formula": "ZnGeN2", "space_group": "Pna2_1", "property": "relaxed structure and ground state", "method": {"name": "r²SCAN", "program": "ABINIT 10.8.3", "in_general": "The crystal is relaxed with density functional theory in ABINIT, a plane-wave PAW code, using r²SCAN, a meta-GGA functional, with spin. DFT starts from a learned potential's guess (PET-MAD or PET-OMat) where that lies near the starting structure, and from the starting structure too where the guess goes far. A few collinear magnetic orders are tried wherever a moment survives, and the relaxation keeps the starting symmetry unless such an order lowers it. All this is at 0 K, for perfectly ordered crystals, without zero-point energy, spin–orbit coupling, a Hubbard U or long-range dispersion forces. ABINIT's PAW files are the JTH set, which was made with PBE.", "caveats": ["With this program's PAW files, the formation energies of some oxides, nitrides and fluorides lay 0.04 to 0.07 eV per atom from another program's in tests."]}, "structure": {"cell": {"a": 5.458, "b": 6.437, "c": 5.197}, "sites": [["Zn", "4a", 0.0838, 0.1246, 0], ["Ge", "4a", 0.0766, 0.6255, 0.0007], ["N", "4a", 0.0661, 0.6103, 0.3597], ["N", "4a", 0.0978, 0.1399, 0.3927]], "relaxed_in": "r²SCAN", "starting_structure": "a measured one from the Crystallography Open Database", "before_relaxation": {"space_group": "Pna2_1", "cell": {"a": 5.454, "b": 6.441, "c": 5.194}, "sites": [["Zn", "4a", 0.083, 0.12, 0], ["Ge", "4a", 0.083, 0.625, 0], ["N", "4a", 0.07, 0.615, 0.365], ["N", "4a", 0.095, 0.14, 0.385]]}}, "values": {"volume_Å3_per_atom": 11.41, "density_g_per_cm3": 6.04, "formation_energy_eV_per_atom": -0.299, "band_gap_eV": 2.23, "least_direct_gap_eV": 2.23, "magnetic_order": "none"}, "measured": ["Measured at an unlisted temperature: a = 5.454 Å, b = 6.441 Å and c = 5.194 Å (Wintenberger et al., Materials Research Bulletin 8, 1049, 1973; COD 1528213). The relaxed volume is 0.1% larger. In the measured cell, the relaxed fractional coordinates put every atom within 0.05 Å of its measured place."], "notes_on_the_results": {"notes": ["Relaxed ZnGeN₂: space group Pna2_1, 16 atoms in the primitive cell, 11.41 Å³ per atom, 6.04 g/cm³", "Neighbours: Zn has 4 N (1 at 2.03, 1 at 2.04 and 2 at 2.05 Å) [ZnN₄ tetrahedron, angles 107 to 114°]. Ge has 4 N (1 at 1.86 and 3 at 1.87 Å) [GeN₄ tetrahedron]. N1 has 2 Ge at 1.86 and 1.87 Å and 2 Zn at 2.03 and 2.05 Å. N2 has 2 Ge at 1.87 Å and 2 Zn at 2.04 and 2.05 Å. The shortest Zn–Ge distance is 3.13 Å, Ge–Ge 3.17 Å and Zn–Zn 3.17 Å.", "Formation energy: −0.299 eV per atom, from hcp Zn (space group P6_3/mmc), Ge (space group Fd-3m) and N₂ molecules.", "Magnetism: no moments survive from a start with parallel spins.", "Band gap (r²SCAN): 2.23 eV, direct, at Γ."]}, "run_times": {"this_calculation": ["ABINIT, r²SCAN single point, 2 runs (16 atoms): 2.9 min (36 k-points, spin-polarised, light settings) and 3.0 min (120 k-points) on 16 vCPUs.", "The learned potential PET-OMat, finite-difference Hessian to precondition DFT's relaxation (16 atoms): 10 s on 4 vCPUs (Intel Xeon).", "ABINIT, r²SCAN relaxation (16 atoms, 36 k-points, 2 steps): 2.8 min on 16 vCPUs (Intel Xeon).", "ABINIT, r²SCAN single point with band energies (16 atoms, 54 k-points, bands at 97 k-points): 4.1 min on 16 vCPUs (Intel Xeon).", "Together these used 3.4 vCPU-hours."]}}